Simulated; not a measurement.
{"formula": "AlNbO4", "space_group": "P2/c", "property": "Seebeck coefficient against doping and temperature", "of": {"carriers": "electrons"}, "method": {"name": "Boltzmann equation at a constant relaxation time, on r²SCAN's bands with spin–orbit coupling", "program": "The DFT code and BoltzTraP2 26.3.1", "known_error": "In our only tests with gaps over 1 eV in r²SCAN, on three oxides and TiCoSb, whose gaps reach 2.2 eV, it fell short of all 14 measured coefficients, typically by a third."}, "notes": ["BoltzTraP2 interpolated the bands from 391 k-points that symmetry leaves distinct, and misses further points near the edges by about 2 meV.", "Each mass is that of one parabolic band with as many electrons and the same conductivity or Seebeck coefficient.", "The values without an axis are for grains of all orientations side by side. In so low a symmetry the axes are the conductivity's principal ones, which are found anew at each doping and temperature.", "While one sign of carrier conducts, the coefficient depends on how the relaxation time changes with energy, and not on its length. The second set of values has scattering in proportion to the density of states, which in doped crystals missed measurements by more, nearly always falling short, and sometimes had the wrong sign.", "Doping only moves the Fermi level in the static crystal's bands, which is crude at 10²¹ per cm³. Phonon drag and polarons are left out, and whether the crystal can be so doped or so heated isn't calculated.", "The remaining notes are on the crystal's structure and ground state.", "In a wide-gap oxide of Ti, V, Nb, Ta, Mo or W, the gap in r²SCAN is typically 0 to 15% below the measured edge of absorption, by our tests."], "caution": "Some of these results are doubtful; see the notes after them.", "structure": {"cell": {"a": 4.542, "b": 5.45, "c": 4.867, "beta": 91.88}, "sites": [["Al", "2e", 0, 0.1572, 0.25], ["Nb", "2f", 0.5, 0.6894, 0.25], ["O", "4g", 0.2227, 0.11, 0.9299], ["O", "4g", 0.2665, 0.3817, 0.4137]], "relaxed_in": "r²SCAN", "starting_structure": "a calculated one from the Alexandria database"}, "values": {"net_doping_per_cm3": [1e+18, 1e+19, 1e+20, 1e+21], "seebeck_coefficient_microvolt_per_K": {"300 K": [-623, -426, -238, -108], "600 K": [-751, -553, -358, -183], "900 K": [-813, -614, -417, -227]}, "seebeck_coefficient_with_scattering_by_density_of_states_microvolt_per_K": {"300 K": [-552, -355, -168, -27], "600 K": [-657, -459, -263, -88], "900 K": [-724, -526, -329, -141]}, "seebeck_coefficient_by_axis_microvolt_per_K": {"best conducting": {"300 K": [-622, -425, -238, -111], "600 K": [-750, -552, -357, -180], "900 K": [-809, -611, -413, -222]}, "second": {"300 K": [-627, -429, -239, -102], "600 K": [-750, -552, -357, -183], "900 K": [-817, -619, -422, -233]}, "third": {"300 K": [-622, -425, -236, -109], "600 K": [-755, -557, -362, -189], "900 K": [-816, -618, -421, -230]}}, "conductivity_over_relaxation_time_1e18_per_ohm_m_s": {"300 K": [0.015, 0.15, 1.5, 12], "600 K": [0.011, 0.11, 1.1, 9.6], "900 K": [0.0081, 0.081, 0.8, 7.3]}, "conductivity_over_relaxation_time_by_axis_1e18_per_ohm_m_s": {"best conducting": {"300 K": [0.024, 0.24, 2.3, 19], "600 K": [0.018, 0.18, 1.7, 15], "900 K": [0.013, 0.13, 1.3, 11]}, "second": {"300 K": [0.011, 0.11, 1.1, 9.0], "600 K": [0.0084, 0.083, 0.82, 7.1], "900 K": [0.0061, 0.061, 0.6, 5.5]}, "third": {"300 K": [0.01, 0.1, 0.97, 7.9], "600 K": [0.0075, 0.075, 0.73, 6.5], "900 K": [0.0055, 0.055, 0.55, 5.0]}}, "fermi_level_above_the_conduction_band_bottom_eV": {"300 K": [-0.12, -0.06, 0.0, 0.1], "600 K": [-0.32, -0.2, -0.08, 0.06], "900 K": [-0.55, -0.37, -0.19, 0.0]}, "conductivity_mass_in_electron_masses": {"300 K": [1.8, 1.9, 1.9, 2.3], "600 K": [2.5, 2.5, 2.6, 2.9], "900 K": [3.5, 3.5, 3.5, 3.8]}, "seebeck_mass_in_electron_masses": {"300 K": [2.7, 2.7, 2.9, 4.0], "600 K": [3.7, 3.7, 3.7, 4.1], "900 K": [3.9, 4.0, 4.0, 4.0]}, "highest_power_factor_over_relaxation_time_1e10_W_per_m_K2_s": {"300 K": 14, "600 K": 32, "900 K": 38}, "doping_at_that_power_factor_per_cm3": {"300 K": 1e+21, "600 K": 1e+21, "900 K": 1e+21}, "seebeck_coefficient_at_that_power_factor_microvolt_per_K": {"300 K": -108, "600 K": -183, "900 K": -227}, "gap_of_these_bands_eV": 3.7}, "ground_state": {"method": "r²SCAN", "program": "dft", "energy_above_hull_meV_per_atom": 15, "magnetic_order": "none"}, "notes_on_the_results": {"notes": ["The bands have a gap of 3.70 eV, against a gap of 3.70 eV without spin–orbit coupling.", "Within 0.3 eV of their bottom, the conduction bands have minima at a point near k = (0.07, 0, −0.44) (2 valleys), at Γ (one valley, 0.13 eV higher) and at the zone-boundary point k = (0, 0.5, 0) (one valley, 0.16 eV higher). Here k is in the reciprocal axes of the conventional cell. Valleys with a barrier of under 15 meV between them count as one.", "The highest power factor is sought among the dopings of 10¹⁷ to 10²¹ per cm³ that give the coefficient the carriers' own sign, and leave the Fermi level within 0.5 eV of the gap. At 300, 600 and 900 K it is still rising at one of those limits.", "The remaining notes are on the crystal's structure and ground state.", "The crystal lies 15 meV per atom above another structure of this formula, one from the Materials Project in space group C2/m."]}, "run_times": {"this_property": ["r²SCAN+SOC single point with band energies, 3 runs (12 atoms, 90 k-points): from 10 s (bands at 26 k-points) to 50 s (bands at 303 k-points) on 16 vCPUs (Intel Xeon), summing to 80 s.", "BoltzTraP2, band interpolation and Boltzmann transport (12 atoms, 13 bands, 391 irreducible k-points): 9 s on 4 vCPUs (AMD EPYC).", "BoltzTraP2, band interpolation and search for valleys (12 atoms, 13 bands, 391 irreducible k-points): 6 s on 4 vCPUs (AMD EPYC).", "Together these used 22 vCPU-minutes."]}}